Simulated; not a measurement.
{"formula": "TiPd3In2", "space_group": "Cmmm", "property": "Bader charges", "method": {"name": "r²SCAN, with Bader's analysis of the density", "program": "our DFT code", "known_error": "In our tests on over 100 crystals, our DFT code's and VASP's mean charges of an element differed by 0.01 e in the median, and by about 0.3 e at most, in perchlorates, where our DFT code's match a calculation with all the electrons."}, "notes": ["Sites are numbered by element in the order of the structure's list, and are given only where an element's atoms differ by 0.05 e or more.", "A Bader charge is not an oxidation state: in a salt it's usually smaller, and in an alloy it also counts how the atoms share the space.", "Our own script averages the atoms' charges, and gives any maximum of the density on a bond between two like atoms of a non-metal or metalloid to those atoms.", "Electrons between the atoms, as in an electride, count as an atom's unless the density has a maximum there."], "structure": {"cell": {"a": 4.579, "b": 13.796, "c": 6.428}, "sites": [["Ti", "4i", 0, 0.1627, 0], ["Pd", "4k", 0, 0, 0.2449], ["Pd", "8n", 0, 0.3233, 0.2228], ["In", "2b", 0.5, 0, 0], ["In", "2c", 0.5, 0, 0.5], ["In", "4j", 0, 0.1675, 0.5]], "relaxed_in": "r²SCAN", "starting_structure": "a calculated one from the Alexandria database"}, "values": {"mean_charges_e": {"Ti": 1.54, "Pd": -0.84, "In": 0.49}, "charges_of_unlike_sites_e": {"In1": 0.49, "In2": 0.54, "In3": 0.46}, "mean_basin_volumes_Å3": {"Ti": 9.9, "Pd": 19.2, "In": 17.1}}, "ground_state": {"method": "r²SCAN", "program": "our DFT code", "energy_above_hull_meV_per_atom": 4, "magnetic_order": "none"}, "run_times": {"this_property": ["Our DFT code, r²SCAN single point with Bader charges (12 atoms, 432 k-points): 63 s on 4 vCPUs (AMD EPYC)."]}}